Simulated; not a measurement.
{"formula": "Sc2MgRu", "space_group": "P4/mmm", "property": "electric field gradients and quadrupole couplings", "method": {"name": "r²SCAN", "program": "dft", "known_error": "In our tests on 74 crystals, 83 quadrupole couplings of various elements lay typically 10% from the measured ones, and within 25% four times in five, though small ones can be far off."}, "notes": ["The gradients are for atoms at rest. Vzz is the tensor's principal value of largest size. A coupling is the size of eQVzz/h, for the isotope's tabulated quadrupole moment Q (Stone, IAEA, INDC(NDS)-0833, 2021)."], "caution": "Some of these results are doubtful; see the notes after them.", "structure": {"cell": {"a": 3.245, "c": 7.689}, "sites": [["Sc", "2g", 0, 0, 0.3028], ["Mg", "1c", 0.5, 0.5, 0], ["Ru", "1d", 0.5, 0.5, 0.5]], "relaxed_in": "r²SCAN", "starting_structure": "a calculated one from the Open Quantum Materials Database"}, "values": {"sites": {"Sc": {"Vzz_1e21_V_per_m2": 1.21, "asymmetry": 0.0, "Vzz_axis": "along c (towards a neighbouring Sc)", "isotope": "45Sc", "quadrupole_coupling_size_MHz": 6.41, "highest_NQR_line_MHz": 1.37}, "Mg": {"Vzz_1e21_V_per_m2": -0.09, "asymmetry": 0.0, "isotope": "25Mg", "quadrupole_coupling_size_MHz": 0.421, "highest_NQR_line_MHz": 0.126}, "Ru": {"Vzz_1e21_V_per_m2": 5.59, "asymmetry": 0.0, "isotope": "101Ru", "quadrupole_coupling_size_MHz": 62.2, "highest_NQR_line_MHz": 18.7}}}, "ground_state": {"method": "r²SCAN", "program": "dft", "energy_above_hull_meV_per_atom": 0, "magnetic_order": "none"}, "notes_on_the_results": {"notes": ["At Mg and Ru, a coarser mesh of k-points may change the gradient by up to a quarter, or by 0.04 × 10²¹ V/m² where it is small."]}, "run_times": {"this_property": ["r²SCAN single point with electric field gradients (4 atoms, 12,500 k-points): 11 s on 16 vCPUs (AMD EPYC).", "r²SCAN single point with electric field gradients (4 atoms, 4,732 k-points): 20 s on 4 vCPUs (AMD EPYC).", "Together these used 4.3 vCPU-minutes."]}}